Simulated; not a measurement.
{"formula": "NaClO4·2H2O", "space_group": "P-1", "property": "shifts of the vibrations at Γ with pressure", "method": {"name": "harmonic modes at Γ, from force constants by displacements in r²SCAN+rVV10, in cells with 2% less and more volume, with the shape and atoms relaxed", "program": "The DFT code, with our own scripts for the modes and their slopes", "known_error": "In our tests on 14 insulators without moments, half of 62 measured slopes, all under 10 cm⁻¹ per GPa, were met within 0.4, and nine in ten within 1.1."}, "notes": ["A Grüneisen parameter is −d ln ν/d ln V, and a slope is that times the frequency over the bulk modulus, both at zero pressure and 0 K.", "Under 50 cm⁻¹ neither a Grüneisen parameter nor a slope counts as a value, since a small error in the forces can change them much.", "In our tests, two codes' Grüneisen parameters differed by up to 0.15 for lines above 170 cm⁻¹, and mostly by up to 0.4 for those from 90 to 150, and none under 90 was compared. For a line near 90 cm⁻¹ that pressure softens fast, they were −5.9 and −4.4.", "Polar modes are taken at their transverse frequencies.", "The cell's angles change too, so the axes' changes needn't add up to the volume's.", "The remaining notes are on the crystal's structure and ground state.", "The gap in r²SCAN+rVV10 is typically 20 to 30% too narrow, by our tests."], "caution": "Some of these results are doubtful; see the notes after them.", "values": {"highest_mode_slope_cm-1_per_GPa": 8.7, "highest_mode_gruneisen_parameter": 0.04, "least_gruneisen_parameter_of_modes_from_50_cm-1": null, "modes": [{"frequency_cm-1": 33, "symmetry": "Ag", "allowed_in": "Raman", "gruneisen_parameter": null, "slope_cm-1_per_GPa": null, "kinetic_energy_and_motion": "O 74%"}, {"frequency_cm-1": 63, "symmetry": "Ag", "allowed_in": "Raman", "gruneisen_parameter": 4.0, "slope_cm-1_per_GPa": 14.3, "kinetic_energy_and_motion": "O 67%, Cl 30%; shifts ClO₄ groups"}, {"frequency_cm-1": 67, "symmetry": "Au", "allowed_in": "infrared", "gruneisen_parameter": -1.1, "slope_cm-1_per_GPa": -4.3, "kinetic_energy_and_motion": "O 92%; turns ClO₄ groups"}, {"frequency_cm-1": 81, "symmetry": "Ag", "allowed_in": "Raman", "gruneisen_parameter": 1.9, "slope_cm-1_per_GPa": 8.8, "kinetic_energy_and_motion": "O 71%, Cl 25%; shifts ClO₄ groups"}, {"frequency_cm-1": 86, "symmetry": "Au", "allowed_in": "infrared", "gruneisen_parameter": 1.0, "slope_cm-1_per_GPa": 4.7, "kinetic_energy_and_motion": "O 70%, Na 19%"}, {"frequency_cm-1": 89, "symmetry": "Ag", "allowed_in": "Raman", "gruneisen_parameter": 1.2, "slope_cm-1_per_GPa": 5.9, "kinetic_energy_and_motion": "O 80%, Cl 17%"}, {"frequency_cm-1": 96, "symmetry": "Au", "allowed_in": "infrared", "gruneisen_parameter": 1.4, "slope_cm-1_per_GPa": 7.2, "kinetic_energy_and_motion": "O 87%; turns ClO₄ groups"}, {"frequency_cm-1": 98, "symmetry": "Ag", "allowed_in": "Raman", "gruneisen_parameter": 0.9, "slope_cm-1_per_GPa": 5.1, "kinetic_energy_and_motion": "O 63%, Na 26%"}, {"frequency_cm-1": 103, "symmetry": "Au", "allowed_in": "infrared", "gruneisen_parameter": 0.6, "slope_cm-1_per_GPa": 3.7, "kinetic_energy_and_motion": "O 75%, Na 18%"}, {"frequency_cm-1": 110, "symmetry": "Ag", "allowed_in": "Raman", "gruneisen_parameter": 1.3, "slope_cm-1_per_GPa": 8.2, "kinetic_energy_and_motion": "O 63%, Na 31%"}, {"frequency_cm-1": 128, "symmetry": "Ag", "allowed_in": "Raman", "gruneisen_parameter": 1.8, "slope_cm-1_per_GPa": 13.2, "kinetic_energy_and_motion": "O 84%; turns ClO₄ groups"}, {"frequency_cm-1": 146, "symmetry": "Au", "allowed_in": "infrared", "gruneisen_parameter": 1.7, "slope_cm-1_per_GPa": 13.8, "kinetic_energy_and_motion": "O 56%, Na 31%"}, {"frequency_cm-1": 155, "symmetry": "Au", "allowed_in": "infrared", "gruneisen_parameter": 1.6, "slope_cm-1_per_GPa": 13.7, "kinetic_energy_and_motion": "O 59%, Na 30%"}, {"frequency_cm-1": 156, "symmetry": "Ag", "allowed_in": "Raman", "gruneisen_parameter": 1.7, "slope_cm-1_per_GPa": 14.8, "kinetic_energy_and_motion": "O 77%"}, {"frequency_cm-1": 165, "symmetry": "Ag", "allowed_in": "Raman", "gruneisen_parameter": 1.7, "slope_cm-1_per_GPa": 15.8, "kinetic_energy_and_motion": "O 72%; shifts H₂O groups"}, {"frequency_cm-1": 167, "symmetry": "Ag", "allowed_in": "Raman", "gruneisen_parameter": 1.3, "slope_cm-1_per_GPa": 12.2, "kinetic_energy_and_motion": "O 61%, Na 28%; shifts H₂O groups"}, {"frequency_cm-1": 171, "symmetry": "Au", "allowed_in": "infrared", "gruneisen_parameter": 2.19, "slope_cm-1_per_GPa": 21.0, "kinetic_energy_and_motion": "O 78%, H 16%; shifts H₂O groups"}, {"frequency_cm-1": 188, "symmetry": "Au", "allowed_in": "infrared", "gruneisen_parameter": 0.95, "slope_cm-1_per_GPa": 10.0, "kinetic_energy_and_motion": "O 83%; shifts H₂O groups"}, {"frequency_cm-1": 188, "symmetry": "Ag", "allowed_in": "Raman", "gruneisen_parameter": 1.22, "slope_cm-1_per_GPa": 12.9, "kinetic_energy_and_motion": "O 79%; shifts H₂O groups"}, {"frequency_cm-1": 209, "symmetry": "Au", "allowed_in": "infrared", "gruneisen_parameter": 1.19, "slope_cm-1_per_GPa": 14.0, "kinetic_energy_and_motion": "O 82%; shifts H₂O groups"}, {"frequency_cm-1": 213, "symmetry": "Ag", "allowed_in": "Raman", "gruneisen_parameter": 1.19, "slope_cm-1_per_GPa": 14.3, "kinetic_energy_and_motion": "O 60%, Na 33%"}, {"frequency_cm-1": 246, "symmetry": "Ag", "allowed_in": "Raman", "gruneisen_parameter": 1.63, "slope_cm-1_per_GPa": 22.5, "kinetic_energy_and_motion": "O 55%, Na 42%"}, {"frequency_cm-1": 248, "symmetry": "Au", "allowed_in": "infrared", "gruneisen_parameter": 1.35, "slope_cm-1_per_GPa": 18.7, "kinetic_energy_and_motion": "O 48%, Na 47%"}, {"frequency_cm-1": 266, "symmetry": "Ag", "allowed_in": "Raman", "gruneisen_parameter": 1.42, "slope_cm-1_per_GPa": 21.2, "kinetic_energy_and_motion": "O 63%, Na 26%; shifts H₂O groups"}, {"frequency_cm-1": 268, "symmetry": "Au", "allowed_in": "infrared", "gruneisen_parameter": 1.22, "slope_cm-1_per_GPa": 18.4, "kinetic_energy_and_motion": "O 53%, Na 35%; shifts H₂O groups"}, {"frequency_cm-1": 292, "symmetry": "Au", "allowed_in": "infrared", "gruneisen_parameter": 1.12, "slope_cm-1_per_GPa": 18.4, "kinetic_energy_and_motion": "O 47%, Na 43%"}, {"frequency_cm-1": 302, "symmetry": "Ag", "allowed_in": "Raman", "gruneisen_parameter": 1.2, "slope_cm-1_per_GPa": 20.2, "kinetic_energy_and_motion": "Na 51%, O 43%"}, {"frequency_cm-1": 375, "symmetry": "Ag", "allowed_in": "Raman", "gruneisen_parameter": null, "slope_cm-1_per_GPa": null, "kinetic_energy_and_motion": "H 80%, O 17%; turns H₂O groups"}, {"frequency_cm-1": 395, "symmetry": "Au", "allowed_in": "infrared", "gruneisen_parameter": null, "slope_cm-1_per_GPa": null, "kinetic_energy_and_motion": "H 82%; turns H₂O groups"}, {"frequency_cm-1": 398, "symmetry": "Ag", "allowed_in": "Raman", "gruneisen_parameter": null, "slope_cm-1_per_GPa": null, "kinetic_energy_and_motion": "H 84%, O 15%; turns H₂O groups"}, {"frequency_cm-1": 435, "symmetry": "Au", "allowed_in": "infrared", "gruneisen_parameter": null, "slope_cm-1_per_GPa": null, "kinetic_energy_and_motion": "H 74%, O 22%; turns H₂O groups"}, {"frequency_cm-1": 447, "symmetry": "Ag", "allowed_in": "Raman", "gruneisen_parameter": -0.06, "slope_cm-1_per_GPa": -1.6, "kinetic_energy_and_motion": "O 80%, H 20%; bends ClO₄ groups"}, {"frequency_cm-1": 449, "symmetry": "Au", "allowed_in": "infrared", "gruneisen_parameter": -0.17, "slope_cm-1_per_GPa": -4.3, "kinetic_energy_and_motion": "O 90%; bends ClO₄ groups"}, {"frequency_cm-1": 462, "symmetry": "Au", "allowed_in": "infrared", "gruneisen_parameter": -0.01, "slope_cm-1_per_GPa": -0.2, "kinetic_energy_and_motion": "O 67%, H 32%; bends ClO₄ groups"}, {"frequency_cm-1": 468, "symmetry": "Ag", "allowed_in": "Raman", "gruneisen_parameter": 0.09, "slope_cm-1_per_GPa": 2.5, "kinetic_energy_and_motion": "O 81%, H 18%; bends ClO₄ groups"}, {"frequency_cm-1": 477, "symmetry": "Ag", "allowed_in": "Raman", "gruneisen_parameter": null, "slope_cm-1_per_GPa": null, "kinetic_energy_and_motion": "H 73%, O 27%; turns H₂O groups"}, {"frequency_cm-1": 488, "symmetry": "Au", "allowed_in": "infrared", "gruneisen_parameter": null, "slope_cm-1_per_GPa": null, "kinetic_energy_and_motion": "H 63%, O 36%; turns H₂O groups"}, {"frequency_cm-1": 504, "symmetry": "Ag", "allowed_in": "Raman", "gruneisen_parameter": null, "slope_cm-1_per_GPa": null, "kinetic_energy_and_motion": "H 79%, O 18%; turns H₂O groups"}, {"frequency_cm-1": 521, "symmetry": "Au", "allowed_in": "infrared", "gruneisen_parameter": 0.25, "slope_cm-1_per_GPa": 7.2, "kinetic_energy_and_motion": "H 86%; turns H₂O groups"}, {"frequency_cm-1": 588, "symmetry": "Ag", "allowed_in": "Raman", "gruneisen_parameter": -0.28, "slope_cm-1_per_GPa": -9.3, "kinetic_energy_and_motion": "H 62%, O 30%; turns H₂O groups"}, {"frequency_cm-1": 593, "symmetry": "Au", "allowed_in": "infrared", "gruneisen_parameter": null, "slope_cm-1_per_GPa": null, "kinetic_energy_and_motion": "H 53%, O 36%"}, {"frequency_cm-1": 610, "symmetry": "Au", "allowed_in": "infrared", "gruneisen_parameter": -0.02, "slope_cm-1_per_GPa": -0.7, "kinetic_energy_and_motion": "O 58%, H 27%; bends ClO₄ groups"}, {"frequency_cm-1": 614, "symmetry": "Ag", "allowed_in": "Raman", "gruneisen_parameter": 0.08, "slope_cm-1_per_GPa": 2.7, "kinetic_energy_and_motion": "O 61%, H 24%; bends ClO₄ groups"}, {"frequency_cm-1": 621, "symmetry": "Au", "allowed_in": "infrared", "gruneisen_parameter": 0.18, "slope_cm-1_per_GPa": 6.1, "kinetic_energy_and_motion": "O 71%, Cl 18%; bends ClO₄ groups"}, {"frequency_cm-1": 627, "symmetry": "Ag", "allowed_in": "Raman", "gruneisen_parameter": 0.09, "slope_cm-1_per_GPa": 3.2, "kinetic_energy_and_motion": "O 77%, Cl 18%; bends ClO₄ groups"}, {"frequency_cm-1": 646, "symmetry": "Au", "allowed_in": "infrared", "gruneisen_parameter": null, "slope_cm-1_per_GPa": null, "kinetic_energy_and_motion": "H 48%, O 45%"}, {"frequency_cm-1": 650, "symmetry": "Ag", "allowed_in": "Raman", "gruneisen_parameter": -0.03, "slope_cm-1_per_GPa": -1.2, "kinetic_energy_and_motion": "O 55%, H 32%; bends ClO₄ groups"}, {"frequency_cm-1": 659, "symmetry": "Ag", "allowed_in": "Raman", "gruneisen_parameter": null, "slope_cm-1_per_GPa": null, "kinetic_energy_and_motion": "H 72%, O 25%; turns H₂O groups"}, {"frequency_cm-1": 660, "symmetry": "Au", "allowed_in": "infrared", "gruneisen_parameter": -0.13, "slope_cm-1_per_GPa": -5.0, "kinetic_energy_and_motion": "H 57%, O 35%; turns H₂O groups"}, {"frequency_cm-1": 942, "symmetry": "Au", "allowed_in": "infrared", "gruneisen_parameter": 0.05, "slope_cm-1_per_GPa": 2.5, "kinetic_energy_and_motion": "O 98%; stretches Cl–O symmetrically"}, {"frequency_cm-1": 944, "symmetry": "Ag", "allowed_in": "Raman", "gruneisen_parameter": 0.06, "slope_cm-1_per_GPa": 3.1, "kinetic_energy_and_motion": "O 98%; stretches Cl–O symmetrically"}, {"frequency_cm-1": 1064, "symmetry": "Au", "allowed_in": "infrared", "gruneisen_parameter": 0.0, "slope_cm-1_per_GPa": 0.2, "kinetic_energy_and_motion": "O 57%, Cl 43%; stretches Cl–O antisymmetrically"}, {"frequency_cm-1": 1069, "symmetry": "Ag", "allowed_in": "Raman", "gruneisen_parameter": 0.03, "slope_cm-1_per_GPa": 2.0, "kinetic_energy_and_motion": "O 56%, Cl 43%; stretches Cl–O antisymmetrically"}, {"frequency_cm-1": 1107, "symmetry": "Au", "allowed_in": "infrared", "gruneisen_parameter": 0.04, "slope_cm-1_per_GPa": 2.7, "kinetic_energy_and_motion": "O 56%, Cl 43%; stretches Cl–O antisymmetrically"}, {"frequency_cm-1": 1127, "symmetry": "Ag", "allowed_in": "Raman", "gruneisen_parameter": 0.11, "slope_cm-1_per_GPa": 6.7, "kinetic_energy_and_motion": "O 55%, Cl 44%; stretches Cl–O antisymmetrically"}, {"frequency_cm-1": 1150, "symmetry": "Au", "allowed_in": "infrared", "gruneisen_parameter": 0.12, "slope_cm-1_per_GPa": 7.5, "kinetic_energy_and_motion": "O 56%, Cl 43%; stretches Cl–O antisymmetrically"}, {"frequency_cm-1": 1159, "symmetry": "Ag", "allowed_in": "Raman", "gruneisen_parameter": 0.11, "slope_cm-1_per_GPa": 7.1, "kinetic_energy_and_motion": "O 56%, Cl 44%; stretches Cl–O antisymmetrically"}, {"frequency_cm-1": 1635, "symmetry": "Au", "allowed_in": "infrared", "gruneisen_parameter": -0.03, "slope_cm-1_per_GPa": -2.4, "kinetic_energy_and_motion": "H 93%; bends H₂O groups"}, {"frequency_cm-1": 1645, "symmetry": "Ag", "allowed_in": "Raman", "gruneisen_parameter": -0.03, "slope_cm-1_per_GPa": -2.5, "kinetic_energy_and_motion": "H 93%; bends H₂O groups"}, {"frequency_cm-1": 1654, "symmetry": "Au", "allowed_in": "infrared", "gruneisen_parameter": -0.02, "slope_cm-1_per_GPa": -1.8, "kinetic_energy_and_motion": "H 93%; bends H₂O groups"}, {"frequency_cm-1": 1674, "symmetry": "Ag", "allowed_in": "Raman", "gruneisen_parameter": -0.02, "slope_cm-1_per_GPa": -1.5, "kinetic_energy_and_motion": "H 93%; bends H₂O groups"}, {"frequency_cm-1": 3606, "symmetry": "Ag", "allowed_in": "Raman", "gruneisen_parameter": 0.0, "slope_cm-1_per_GPa": -0.6, "kinetic_energy_and_motion": "H 95%; stretches O–H"}, {"frequency_cm-1": 3607, "symmetry": "Au", "allowed_in": "infrared", "gruneisen_parameter": 0.01, "slope_cm-1_per_GPa": 1.3, "kinetic_energy_and_motion": "H 95%; stretches O–H"}, {"frequency_cm-1": 3632, "symmetry": "Ag", "allowed_in": "Raman", "gruneisen_parameter": -0.08, "slope_cm-1_per_GPa": -16.0, "kinetic_energy_and_motion": "H 95%; stretches O–H"}, {"frequency_cm-1": 3632, "symmetry": "Au", "allowed_in": "infrared", "gruneisen_parameter": -0.08, "slope_cm-1_per_GPa": -16.2, "kinetic_energy_and_motion": "H 95%; stretches O–H"}, {"frequency_cm-1": 3744, "symmetry": "Ag", "allowed_in": "Raman", "gruneisen_parameter": 0.09, "slope_cm-1_per_GPa": 17.9, "kinetic_energy_and_motion": "H 94%; stretches O–H"}, {"frequency_cm-1": 3747, "symmetry": "Au", "allowed_in": "infrared", "gruneisen_parameter": 0.05, "slope_cm-1_per_GPa": 9.9, "kinetic_energy_and_motion": "H 94%; stretches O–H"}, {"frequency_cm-1": 3752, "symmetry": "Ag", "allowed_in": "Raman", "gruneisen_parameter": 0.01, "slope_cm-1_per_GPa": 1.1, "kinetic_energy_and_motion": "H 94%; stretches O–H"}, {"frequency_cm-1": 3753, "symmetry": "Au", "allowed_in": "infrared", "gruneisen_parameter": 0.04, "slope_cm-1_per_GPa": 8.7, "kinetic_energy_and_motion": "H 94%; stretches O–H"}], "bulk_modulus_GPa": 18, "percent_change_of_axes_for_1_percent_of_volume": {"a": 0.58, "b": 0.12, "c": 0.16}}, "structure": {"cell": {"a": 6.012, "b": 6.895, "c": 7.399, "alpha": 63.9, "beta": 84.4, "gamma": 68.81}, "sites": [["Na", "2i", 0.2067, 0.1092, 0.0121], ["H", "2i", 0.1463, 0.6947, 0.3107], ["H", "2i", 0.2711, 0.6107, 0.1544], ["H", "2i", 0.4523, 0.1743, 0.6405], ["H", "2i", 0.4478, 0.929, 0.7257], ["Cl", "2i", 0.2218, 0.6451, 0.7242], ["O", "2i", 0.0303, 0.8432, 0.7263], ["O", "2i", 0.1612, 0.7465, 0.1664], ["O", "2i", 0.1542, 0.5675, 0.5929], ["O", "2i", 0.2816, 0.4581, 0.9269], ["O", "2i", 0.4335, 0.7068, 0.6528], ["O", "2i", 0.4529, 0.0439, 0.7661]], "relaxed_in": "r²SCAN+rVV10", "starting_structure": "a calculated one from the Materials Project"}, "ground_state": {"method": "r²SCAN+rVV10", "program": "dft", "energy_above_hull_meV_per_atom": 32, "magnetic_order": "none"}, "notes_on_the_results": {"notes": ["The lines at 33, 375, 395, 398, 435, 477, 488, 504, 593, 646 and 659 cm⁻¹ move too unevenly on the two sides to have a single slope. Squeezing and stretching give Grüneisen parameters of −1.43 and −6.66 at 33 cm⁻¹; 0.03 and −0.86 at 375 cm⁻¹; −0.68 and −1.39 at 395 cm⁻¹; −0.66 and −1.14 at 398 cm⁻¹; 0.09 and −0.41 at 435 cm⁻¹; −0.08 and −0.44 at 477 cm⁻¹; 0.06 and −0.25 at 488 cm⁻¹; 0.41 and 0.11 at 504 cm⁻¹; 0.06 and −0.21 at 593 cm⁻¹; 0.33 and 0.02 at 646 cm⁻¹; 0.50 and 0.00 at 659 cm⁻¹. Any other figure for such a line is the mean of the two sides', and counts as no value.", "In its harmonic spectrum, by frozen waves, a mode at Γ or on the zone's boundary is too soft, beside the calculation's noise, to be sure of its frequency or that it's real."]}, "run_times": {"this_property": ["r²SCAN+rVV10 relaxation in a fixed cell, 11 runs (24 atoms, 150 k-points): from 14 s (1 step) to 43 s (10 steps) on 16 vCPUs (AMD EPYC), summing to 6.2 min.", "r²SCAN+rVV10 finite-difference Γ-point phonons with their ground state, 3 runs (24 atoms, 48 k-points): 3.9 to 8.2 min each on 16 vCPUs, summing to 17 min.", "Together these used 6.3 vCPU-hours."]}}